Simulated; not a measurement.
{"formula": "RhPt2Cu", "space_group": "Cmmm", "property": "band gap", "method": {"name": "HSE06, without phonons or spin–orbit coupling", "program": "dft", "known_error": "In our tests HSE06 closed several narrow gaps, of up to 0.3 eV, and an optical one of 0.75 eV. A zero can also be false where the real crystal has a lower symmetry."}, "values": {"band_gap_eV": 0.0, "band_gap_with_spin_orbit_eV": null}, "structure": {"cell": {"a": 5.411, "b": 7.669, "c": 2.706}, "sites": [["Rh", "2a", 0, 0, 0], ["Pt", "4f", 0.25, 0.25, 0.5], ["Cu", "2b", 0.5, 0, 0]], "relaxed_in": "r²SCAN", "starting_structure": "a calculated one from the Alexandria database"}, "ground_state": {"method": "r²SCAN", "program": "dft", "energy_above_hull_meV_per_atom": 0, "band_gap_eV": 0.0, "band_gap_with_spin_orbit_eV": 0.0, "magnetic_order": "none"}, "notes_on_the_results": {"notes": ["HSE06 with spin–orbit coupling wasn't run, since so plain a metal would have no gap with it either."]}, "run_times": {"this_property": ["HSE06 single point with band energies (4 atoms, 250 k-points, bands at 12 k-points): 10 s on 16 vCPUs (AMD EPYC)."]}}